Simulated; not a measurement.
{"formula": "K4Si23", "space_group": "Pm-3n", "property": "sound speeds, the Debye temperature, and rough estimates of the thermal conductivity", "method": {"name": "Christoffel's equation for sound, starting from the crystal as relaxed in revTPSS", "program": "VASP 6.6.1", "run_in": "revTPSS", "by_quantity": ["Debye temperature, longitudinal speed of sound, transverse speed of sound: revTPSS, from the elastic constants"], "in_general": "The elastic constants, from strained cells in the ground state's own method, give the speeds and the Debye temperature. Cahill's model gives the conductivity of a glass, and Slack's formula a rough one for the crystal, with no scattering calculated and the anharmonicity guessed from Poisson's ratio. In our test on 51 measured crystals, with r²SCAN's elastic constants, Slack's was typically off by a factor of 2.6, either way. The ground state's own program gives the stresses. Our own scripts fit the elastic constants to them, and apply the published formulas."}, "structure": {"cell": {"a": 10.261}, "sites": [["K", "2a", 0, 0, 0], ["K", "6c", 0.25, 0, 0.5], ["Si", "6d", 0.25, 0.5, 0], ["Si", "16i", 0.1847, 0.1847, 0.1847], ["Si", "24k", 0, 0.1181, 0.3067]], "relaxed_in": "revTPSS", "starting_structure": "a calculated one from the Materials Project"}, "values": {"longitudinal_sound_speed_of_a_polycrystal_in_km/s": 7.83, "shear_sound_speed_of_a_polycrystal_in_km/s": 4.7, "Debye_mean_of_the_sound_speeds_in_km/s": 5.19, "highest_sound_speed_in_any_direction_in_km/s": 8.01, "lowest_sound_speed_in_any_direction_in_km/s": 4.37, "acoustic_impedance_of_a_polycrystal_in_MRayl": 19.3, "Debye_temperature_from_the_elastic_constants_in_K": 569, "least_lattice_thermal_conductivity_at_300_K_by_Cahill's_model_in_W/(m_K)": 1.06, "lattice_thermal_conductivity_at_300_K_by_Slack's_formula_in_W/(m_K)": null}, "notes_on_the_results": {"notes": ["Sound, from the elastic constants by VASP's revTPSS: in a polycrystal 7.83 km/s lengthwise and 4.70 in shear, from a bulk modulus of 78.5 GPa, a shear modulus of 54.4 GPa and a density of 2.47 g/cm³. Its acoustic impedance is 19.3 MRayl.", "The three waves' speeds in km/s are 7.57, 4.93 and 4.93 along a. Over all directions they range from 4.37 to 8.01.", "Debye temperature: 569 K, from a mean speed of 5.19 km/s, which is over the single crystal's directions and weights the slowest waves most.", "Cahill's model gives 1.06 W/(m K) at 300 K for the conductivity that its lattice would have as a glass, which is roughly the least that it could have.", "In revTPSS it is a metal, whose electrons carry and scatter heat, so Slack's estimate is left out."]}, "run_times": {"this_calculation": ["The learned potential PET-OMat, finite-difference Hessian to precondition DFT's relaxation, 2 runs (54 atoms): 16 to 18 s each on 4 vCPUs (Intel Xeon).", "VASP, revTPSS relaxation in a fixed cell for the elastic constants, 2 runs (54 atoms, 6×6×6 k-mesh): 73 min (3 steps) and 2.9 h (8 steps) on 32 vCPUs (AMD EPYC).", "Together these used 131 vCPU-hours."]}}